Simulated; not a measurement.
{"formula": "Bi3ScO6", "space_group": "R-3", "property": "point defect", "of": {"defect": "Sc vacancy", "site": ["Sc", "3a", 0, 0, 0]}, "method": {"name": "HSE06 supercell at one k-point, with the atoms held where r²SCAN left them after a search in PBEsol, and corrected for its size", "program": "VASP 6.6.1, with our DFT code for the band gap and the permittivities, and pydefect 0.10.1 for the correction"}, "notes": ["Only the nearest neighbours are listed, so longer bonds may be left out.", "In such a compound of Bi, HSE06's gap may be too wide as well as too narrow, and the levels' depths err with it.", "The remaining notes are on the crystal's structure and ground state.", "With spin–orbit coupling a gap in r²SCAN is usually too narrow, so it needn't be nearer the real one than the gap without."], "caution": "Some of these results are doubtful; see the notes after them.", "structure": {"cell": {"a": 10.219, "c": 10.647}, "sites": [["Bi", "18f", 0.0488, 0.2577, 0.2023], ["Sc", "3a", 0, 0, 0], ["Sc", "3b", 0, 0, 0.5], ["O", "18f", 0.0213, 0.1723, 0.8767], ["O", "18f", 0.0533, 0.1965, 0.3928]], "relaxed_in": "r²SCAN", "starting_structure": "a calculated one from the Alexandria database"}, "values": {"host_band_gap_eV": 3.46, "stable_charges": null, "transition_levels": [{"charges": "+3/+2", "above_valence_band_eV": null, "below_conduction_band_eV": null}, {"charges": "+2/+1", "above_valence_band_eV": null, "below_conduction_band_eV": null}, {"charges": "+1/-1", "above_valence_band_eV": null, "below_conduction_band_eV": null}, {"charges": "-1/-3", "above_valence_band_eV": null, "below_conduction_band_eV": null}]}, "ground_state": {"method": "r²SCAN", "program": "our DFT code", "energy_above_hull_meV_per_atom": 59, "magnetic_order": "none"}, "notes_on_the_results": {"notes": ["Charges from +3 to −3 were calculated, in a supercell of 60 atoms whose images lie 10.2 Å apart. There, at one mean-value k-point, away from Γ, VASP relaxed 32 defect structures with PBEsol, and then, with r²SCAN, the best at each charge that the defect held. A relaxation stops, often at its first step in the second functional, once it is predicted to gain under 4 meV more in the first or 8 meV in the second, and that gain is counted. One that runs out of steps may have up to 50 meV left. The size correction (after Kumagai and Oba) uses a static permittivity of 19 to 36 by axis. Of two sites it is on the one that is lowest at a charge of −3, by 1.61 eV in PBEsol. Its other charges were started only there, and on another site its levels may differ.", "VASP then ran HSE06 on six of the defect's structures and on the perfect cell, with the atoms held. Those are the states that were stable in r²SCAN or might become so, and the hybrid hasn't tested any other charge. The valence-band top is the perfect cell's highest level, moved by r²SCAN's step from its k-point to the true top, and the gap of 3.5 eV is HSE06's by our DFT code. These values leave out spin–orbit coupling, which narrows the ground state's gap by 0.24 eV.", "The study in r²SCAN has these doubts. At a charge of +1, but for the move of the valence-band top to HSE06's, holes are bound hardly more deeply than in the perfect crystal, if at all, and may lie on the host. So that charge isn't counted. With the Fermi level at the valence-band top, Bi on Sc's site and a distant vacancy of Bi together cost 1.6 eV less, so there this vacancy may turn into such a pair. Whether a charge more positive than −2 is stable isn't known, since that turns on an energy that this method can't give. The hybrid ran only on its structures, so a level beside a charge of +1 isn't settled here either.", "As the Fermi level rises through the gap, the defect's charge seems to go from +3 to +2, then +1, then −1, then −3. (+3/+2) isn't settled, and came out 0.13 eV above the valence-band top and 3.33 eV below the conduction-band bottom. (+2/+1) isn't settled, and came out 0.31 eV above the valence-band top and 3.15 eV below the conduction-band bottom. (+1/−1) isn't settled, and came out 0.73 eV above the valence-band top and 2.73 eV below the conduction-band bottom. It takes more than one electron at once (negative U), and there the charge 0 lies 0.20 eV higher. (−1/−3) isn't settled: at a charge of −2, the search for a trapped hole found only one that has at most a quarter of its orbital on any one atom, and whose depth this method can't give. Such a carrier can still be a small polaron that one atom shares with its neighbours. By r²SCAN or r²SCAN+rVV10, with the self-interaction taken out, most that we examined had over two thirds of their orbital on seven atoms. Whatever that state's energy, the charges −1 and −3 cross 0.86 eV above the valence-band top and 2.60 eV below the conduction-band bottom. The charge of −1 may not be stable at all, since the state at a charge of −2 may lie lower.", "Counting from the valence-band top, the study from r²SCAN's energies, in the same gap, has (+1/−1) at 0.80 eV; (−1/−3) unsettled at 0.91 eV. Not all of that study's levels are settled.", "At a charge of −3, its 6 nearest O (at first 2.12 Å away) move about 0.25 Å outwards. At a charge of −1, its 6 nearest O (at first 2.12 Å away) move by 0.1 to 0.4 Å outwards. At a charge of +1, its 6 nearest O (at first 2.12 Å away) move by 0.2 to 0.4 Å outwards. At a charge of +2, with one unpaired electron and 90% of the atoms' spin on two O, one O atom nearby moves 1.2 Å, and then has 1 O at 1.35 Å, while one other O atom moves 0.7 Å. At a charge of +3, one O atom nearby moves 1.9 Å, into the empty site, and then has 2 O at 1.47 Å.", "At a charge of +3, HSE06 leaves a force of 1.3 eV/Å, net of any in the perfect cell, on an atom, so that state might gain up to some tenths of an eV by relaxing.", "At a charge of +3 at least one starting structure didn't settle, or rearranged the whole cell, and is left out. At a charge of −1 or above, the vacancy's holes can bond the anions around it in many ways. So further starting structures brought those anions together, or moved one towards the empty site. The most promising new structures, if any, were also relaxed in r²SCAN, and count where it finds them clearly lower. A still lower one isn't ruled out. That near the valence-band top, and at so high a charge, (+3/+2) may not lie in the gap at all, given the error of the correction for the cell's size.", "The remaining notes are on the crystal's structure and ground state.", "Without spin–orbit coupling, a wide gap in r²SCAN of an oxide of Bi is typically within about 10% of the measured edge of absorption."], "on_the_method": {"known_error": "This sort of defect wasn't checked systematically, but donors' levels deeper than 0.1 eV were 0.3 eV from measured ones on average, and anion vacancies' 0.5 eV."}}, "run_times": {"this_property": ["Our DFT code, r²SCAN single point (20 atoms, 54 k-points): 15 s on 4 vCPUs (Intel Xeon 6975P-C).", "Our DFT code, HSE06 single point with band energies (20 atoms, 54 k-points, bands at 1 k-point): 1.8 min on 16 vCPUs (AMD EPYC).", "Our DFT code, r²SCAN single point with band energies (20 atoms, 81 k-points, bands at 4 k-points): 17 s on 4 vCPUs (AMD EPYC).", "Our DFT code, r²SCAN DFPT Γ-point phonons, permittivity and Born charges with their ground state (20 atoms, 54 k-points, further k-points of its own for the field's response): 67 s on 16 vCPUs (AMD EPYC).", "pydefect, finite-size charge corrections, 49 runs: 2 to 4 s each on 4 vCPUs, summing to 2.1 min.", "Its runs, timed or not, include those on the perfect crystal, and the semilocal search for the defect's structures."]}}